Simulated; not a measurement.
{"formula": "CaGe2O5", "space_group": "P-1", "property": "point defect", "of": {"defect": "Ge vacancy", "site": ["Ge", "2i", 0.3113, 0.6807, 0.7421]}, "method": {"name": "r²SCAN supercell at one k-point, searched from several starting structures in PBEsol, corrected for its size, and set against HSE06's band edges", "program": "VASP 6.6.1, with our DFT code for the band edges and the permittivity, and pydefect 0.10.1 for the correction", "known_error": "This sort of defect wasn't checked systematically, but donors' levels deeper than 0.1 eV were 0.4 eV from measured ones on average, and anion vacancies' 0.6 eV; formation energies were 0.5 eV off for Schottky and Frenkel pairs, nearly all in halides, and a like calculation of neutral oxygen vacancies was 0.8 eV off."}, "notes": ["Each charge's spin was chosen at a k-point that splits degenerate levels, and in PBEsol unless another came close there, so a higher one may be the true one. Only the nearest neighbours are listed, so longer bonds may be left out.", "The remaining notes are on the crystal's structure and ground state.", "The gap in r²SCAN is typically 20 to 30% too narrow, by our tests."], "caution": "Some of these results are doubtful; see the notes after them.", "structure": {"cell": {"a": 5.424, "b": 5.536, "c": 6.882, "alpha": 105.19, "beta": 101.96, "gamma": 106.73}, "sites": [["Ca", "2i", 0.3387, 0.6807, 0.2308], ["Ge", "1a", 0, 0, 0], ["Ge", "1b", 0, 0, 0.5], ["Ge", "2i", 0.3113, 0.6807, 0.7421], ["O", "2i", 0.068, 0.9299, 0.2459], ["O", "2i", 0.0787, 0.6851, 0.8849], ["O", "2i", 0.2597, 0.3571, 0.5812], ["O", "2i", 0.3, 0.8867, 0.589], ["O", "2i", 0.3777, 0.2346, 0.0656]], "relaxed_in": "r²SCAN", "starting_structure": "a measured one from the Crystallography Open Database"}, "values": {"stable_charges": null, "transition_levels": null, "formation_energy_with_fermi_level_at_valence_band_top_eV": null, "formation_energy_with_fermi_level_in_mid_gap_eV": null}, "ground_state": {"method": "r²SCAN", "program": "our DFT code", "energy_above_hull_meV_per_atom": 0, "magnetic_order": "none"}, "notes_on_the_results": {"notes": ["Charges from +4 to −4 were calculated, in a supercell of 80 atoms whose images lie 9.9 Å apart. There, at one mean-value k-point, away from Γ, VASP relaxed 81 defect structures with PBEsol, and then, with r²SCAN, the best at each charge that the defect held. A relaxation stops, often at its first step in the second functional, once it is predicted to gain under 4 meV more in the first or 8 meV in the second, and that gain is counted. One that runs out of steps may have up to 50 meV left. The size correction (after Kumagai and Oba) uses a static permittivity of 10.7 to 12.1 by axis. Of three sites it is on the one that is lowest at a charge of −4, by 1.12 and 1.22 eV in PBEsol. Its other charges were started only there, and on another site its levels may differ.", "The band edges are HSE06's, by our DFT code, 4.6 eV apart. Aligned by the mean electrostatic potential, HSE06's valence-band top lies 0.84 eV below r²SCAN's, and its conduction-band bottom 0.33 eV above r²SCAN's, whose gap is 3.46 eV with the supercell's settings. Unless it is said below, a deep level stays put while those edges move, so its depth changes by that edge's shift.", "The defect's levels aren't settled, since at a charge of −2 a run didn't finish or didn't settle.", "The study goes on without counting those runs of the defect, so none of the numbers below is settled. As the Fermi level rises through the gap, the defect's charge goes from +3 to +2, then +1, then 0, then −2, then −3, then −4. (+3/+2) lies 0.64 eV above the valence-band top and 3.98 eV below the conduction-band bottom. (+2/+1) lies 1.32 eV above the valence-band top and 3.30 eV below the conduction-band bottom. (+1/0) lies 1.89 eV above the valence-band top and 2.73 eV below the conduction-band bottom. (0/−2) lies 2.54 eV above the valence-band top and 2.09 eV below the conduction-band bottom. It takes more than one electron at once (negative U), and there the charge −1 lies 0.19 eV higher. (−2/−3) lies 2.80 eV above the valence-band top and 1.82 eV below the conduction-band bottom. (−3/−4) lies 3.32 eV above the valence-band top and 1.30 eV below the conduction-band bottom.", "At a charge of −4, its 4 nearest O (at first 1.75 Å away) move about 0.1 Å outwards. At a charge of −3, with one unpaired electron and 89% of the atoms' spin on two O, its 4 nearest O (at first 1.75 Å away) move by up to 0.2 Å outwards and 0.1 Å inwards. At a charge of −2, with two unpaired electrons and 79% of the atoms' spin on three O, its 4 nearest O (at first 1.75 Å away) move by up to 0.2 Å outwards and 0.1 Å inwards. At a charge of 0, one O atom nearby moves 1.8 Å, into the empty site, and then has 2 O at 1.44 to 1.47 Å. At a charge of +1, with one unpaired electron and 68% of the atoms' spin on one O, one O atom nearby moves 1.8 Å, into the empty site, and then has 2 O at 1.43 to 1.47 Å.", "Formation energy, not settled: 5.44 eV with the Fermi level in mid-gap (1.58 eV at the valence-band top and −1.86 eV at the conduction-band bottom), under the conditions of growth that favour the defect most, with a chemical potential, counted from the element at 0 K, of −3.39 eV for Ge, in equilibrium with O₂ gas at 1000 K and 1 bar and solid CaGeO₃ from the Materials Project. Under the conditions that favour it least, it costs 3.39 eV more. Where the energy is below zero, the defect would form until it had moved the Fermi level.", "At a charge of −2 the defect can capture a hole from the valence-band top, which frees 2.34 eV. Its luminescence isn't settled, since its levels aren't, so these numbers are only for information. The atoms then move, by 2.7 amu^½ Å in mass-weighted distance, and give 1.02 eV to phonons, so the emission peaks at 1.33 eV. Of that relaxation, 0.32 eV is the correction for the cell's size, mostly for the ions' polarisation beyond it. The motion and its forces are only those within the cell. By the forces that set off that motion, the phonons' mean energy is 38 meV, and so the Huang–Rhys factor is 26. That makes the band 0.47 eV wide at half its height in the cold, and 0.59 eV at 300 K. The two states' parabolas cross 0.43 eV up, which is the classical barrier to capture without light. Any error in HSE06's gap passes into these energies. This capture is at the level (−1/−2), 2.34 eV above the valence-band top and 2.28 eV below the conduction-band bottom. That isn't among the levels above, since the state at a charge of −1 misses being stable by 0.19 eV where it comes nearest. In that state, with three unpaired electrons and 78% of the atoms' spin on four O, its 4 nearest O (at first 1.75 Å away) move by up to 0.3 Å outwards and 0.1 Å inwards.", "At a charge of −2 at least one starting structure didn't settle, or rearranged the whole cell, and is left out. At a charge of −2 or above, the vacancy's holes can bond the anions around it in many ways. So further starting structures brought those anions together, or moved one towards the empty site. The most promising new structures, if any, were also relaxed in r²SCAN, and count where it finds them clearly lower. A still lower one isn't ruled out.", "Another form of this crystal is 2 meV per atom lower, so this one may be unstable to a distortion that this supercell can't hold."]}, "run_times": {"this_property": ["Our DFT code, r²SCAN single point (16 atoms, 60 k-points): 7 s on 4 vCPUs (AMD EPYC).", "Our DFT code, HSE06 single point with band energies (16 atoms, 36 k-points, bands at 1 k-point): 27 s on 16 vCPUs (AMD EPYC).", "Our DFT code, r²SCAN single point with band energies (16 atoms, 120 k-points, bands at 4 k-points): 8 s on 16 vCPUs (AMD EPYC).", "Our DFT code, r²SCAN DFPT Γ-point phonons, permittivity and Born charges with their ground state (16 atoms, 60 k-points, further k-points of its own for the field's response): 38 s on 16 vCPUs (AMD EPYC).", "pydefect, finite-size charge corrections, 76 runs: 2 to 4 s each on 4 vCPUs, summing to 2.9 min.", "Its runs, timed or not, include those on the perfect crystal, and any on an element, but not those behind its hull of competing phases."]}}